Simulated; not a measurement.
{"formula": "Ba3In2O6", "space_group": "I4/mmm", "property": "thermal expansion", "method": {"name": "the quasi-harmonic approximation to first order (Grüneisen's relation), by finite displacements in r²SCAN", "program": "The DFT code for the forces and stresses, with our own scripts for the phonons and their sums", "known_error": "In our test of r²SCAN on 31 insulators without moments, mostly simple and all bonded in three dimensions, the mean coefficient near 300 K was typically 9% from the measured one, and nine in ten were within 20%, while the seven whose axes were compared, all uniaxial, were typically 1 × 10⁻⁶/K off along an axis and 4 at worst, which a crystal that expands more may exceed."}, "notes": ["The phonons are frozen waves at 2 special wavevectors, in supercells of up to 44 atoms, with the crystal pulled and pushed by up to 0.8%.", "The modes and the stiffness are kept as at 0 K, so above 300 K a real crystal's coefficient usually rises further than these do.", "The full quasi-harmonic approximation, which lets the crystal soften as it swells, tends to overshoot in insulators. Here the full approximation takes each frequency as a straight line in the strain. In our test on seven cubic crystals, a fifth to a third of its rise over the first-order value came from that simplification.", "The listed modes are at the volume of 0 K, and their Grüneisen parameters are for pressure from all sides. A single mode's is less sure than a group's, above all at a low frequency.", "Left out are defects, melting and other changes of phase, and any anharmonicity beyond the modes' shift with strain.", "A mean coefficient is over the directions, and at one temperature unless a range is named. The bulk moduli are Reuss's bound. Those at 0 and 300 K are the static lattice's at those temperatures' volumes, so they have only the softening that comes from swelling. The modes are grouped by frequency, and their Grüneisen parameters are weighted by heat capacity. Those, the thermal pressures and any compliances are at the volume of 0 K with zero-point motion, and the mean coefficient is the thermal pressure over three times the modulus there.", "Wavevectors q are in the reciprocal axes of the conventional cell.", "The remaining notes are on the crystal's structure and ground state.", "The gap of an oxide of Zn, Cd, In or tetravalent Sn in r²SCAN is often half the real one."], "caution": "Some of these results are doubtful; see the notes after them.", "structure": {"cell": {"a": 4.203, "c": 21.653}, "sites": [["Ba", "2a", 0, 0, 0], ["Ba", "4e", 0, 0, 0.1831], ["In", "4e", 0, 0, 0.3977], ["O", "4e", 0, 0, 0.3016], ["O", "8g", 0, 0.5, 0.084]], "relaxed_in": "r²SCAN", "starting_structure": "a measured one from the Crystallography Open Database"}, "values": {"mean_linear_expansion_at_300_K_1e-6_per_K": 13.3, "expansion_by_axis_at_300_K_1e-6_per_K": {"a": 10.3, "b": 10.3, "c": 19.3}, "thermal_pressure_by_axis_at_300_K_MPa_per_K": {"a": 3.7, "b": 3.7, "c": 4.2}, "compliances_at_0_K_per_TPa": {"S11 + S12": 4.82, "S13": -1.78, "S33": 7.77}, "mean_linear_expansion_by_temperature_1e-6_per_K": {"100 K": 9.0, "200 K": 12.1, "300 K": 13.3, "400 K": 13.9, "500 K": 14.2, "700 K": 14.5, "1000 K": null, "1300 K": null}, "mean_linear_expansion_from_300_to_1000_K_1e-6_per_K": null, "fully_quasi_harmonic_expansion_at_300_K_1e-6_per_K": 14.5, "mean_gruneisen_parameter_at_300_K": 1.87, "mean_frequency_by_third_of_the_modes_cm-1": {"lowest": 85, "middle": 186, "highest": 428}, "gruneisen_parameter_by_third_of_the_modes": {"lowest": 2.6, "middle": 1.6, "highest": 1.3}, "part_of_mean_expansion_by_third_of_the_modes_1e-6_per_K": {"lowest": 6.8, "middle": 4.0, "highest": 2.5}, "thermal_pressure_at_300_K_MPa_per_K": 3.9, "zero_point_swelling_percent_of_volume": 0.64, "volume_at_300_K_Å3_per_atom": 17.64, "density_at_300_K_g_per_cm3": 6.31, "static_bulk_modulus_GPa": 100, "bulk_modulus_at_0_K_GPa": 97, "bulk_modulus_at_300_K_GPa": 94, "heat_capacity_at_constant_pressure_at_300_K_J_per_K_mol_atoms": 22.3, "specific_heat_at_300_K_J_per_g_K": 0.333, "calculated_wavevectors": [{"at": "q = (1/4, 1/4, 1/2)", "percent_of_zone": 50.0, "modes_as_cm-1_and_gruneisen_parameter": [[53, 1.6], [67, 2.0], [71, 3.8], [72, 1.6], [76, 4.5], [80, 2.4], [90, 2.6], [91, 2.6], [100, 2.0], [109, 2.0], [126, 2.6], [130, 2.9], [144, 1.7], [158, 1.2], [162, 1.4], [167, 2.5], [188, 1.95], [211, 1.06], [217, 0.98], [220, 0.96], [222, 1.03], [227, 1.67], [235, 0.95], [270, 0.85], [305, 0.84], [335, 0.9], [375, 1.1], [452, 2.45], [454, 2.43], [513, 1.39], [526, 1.16], [614, 1.5], [624, 1.46]]}, {"at": "q = (1/4, 1/4, 1)", "percent_of_zone": 50.0, "modes_as_cm-1_and_gruneisen_parameter": [[61, 2.8], [68, 2.8], [68, 1.9], [74, 0.8], [75, 5.1], [79, 2.6], [81, 3.2], [89, 2.7], [103, 2.5], [109, 1.3], [131, 2.8], [132, 2.5], [140, 1.9], [160, 1.5], [160, 1.3], [165, 2.4], [196, 2.0], [211, 0.77], [214, 0.98], [214, 1.05], [221, 1.17], [227, 1.67], [237, 0.9], [280, 0.91], [293, 0.76], [341, 0.91], [372, 1.1], [452, 2.45], [454, 2.43], [513, 1.39], [526, 1.17], [612, 1.52], [626, 1.44]]}]}, "measured": ["Measured: volume 17.29 Å³/atom (diffraction).", "Measured: volume 17.33 Å³/atom (diffraction)."], "ground_state": {"method": "r²SCAN", "program": "dft", "energy_above_hull_meV_per_atom": 0, "magnetic_order": "none"}, "notes_on_the_results": {"notes": ["As a check, a set that samples the zone more coarsely (one special wavevector, in a supercell of 22 atoms) gives a mean coefficient of 11.9 × 10⁻⁶/K and a mean Grüneisen parameter of 1.69, both at 300 K. Along an axis the two sets' coefficients differ by up to 2.4 × 10⁻⁶/K. Both sets were chosen by the learned potentials PET-OMAD and PET-MAD, which give 15.2 and 13.2 × 10⁻⁶/K for the mean coefficient at 300 K, on structures that the potentials relaxed and DFT didn't.", "By 1000 K its length along an axis has changed by over 1.7%, beyond which this first-order theory isn't trusted. At face value, and if the crystal stays solid, its mean coefficients in 10⁻⁶/K are 14.7 at 1000 K, 14.7 at 1300 K and an average of 14.3 from 300 to 1000 K, none of which is counted as a result.", "In the coarser set of wavevectors, the Grüneisen parameters of the groups of modes differ by up to 0.53, and their mean frequencies by up to 6%.", "No mode at these wavevectors has a negative Grüneisen parameter.", "In DFT the crystal has no imaginary mode at the wavevectors that were calculated for these numbers, near the volume that zero-point motion gives it. It is stable throughout the zone in the learned potentials PET-OMAD, PET-MAD and PET-OMat, on structures that the potentials relaxed and DFT didn't.", "A separate calculation of its harmonic spectrum, by frozen waves, found no imaginary mode at its own wavevectors."]}, "run_times": {"this_property": ["The learned potential PET-OMAD, relaxation, and quasi-harmonic phonons in supercells (11-atom unit cell): 93 s on 4 vCPUs (AMD EPYC).", "The learned potential PET-MAD, relaxation, and quasi-harmonic phonons in supercells (11-atom unit cell): 2.4 min on 4 vCPUs (AMD EPYC).", "The learned potential PET-OMat, relaxation, and quasi-harmonic phonons in supercells (11-atom unit cell): 91 s on 4 vCPUs (AMD EPYC).", "r²SCAN single point, 18 runs (11 atoms, 128 k-points): 8 to 15 s each on 4 vCPUs (AMD EPYC), summing to 3.5 min.", "r²SCAN single point, 48 runs (22 atoms, 72 k-points): 11 to 19 s each on 16 vCPUs (AMD EPYC), summing to 13 min.", "r²SCAN single point, 60 runs (44 atoms): from 99 s (36 k-points) to 10 min (48 k-points) on 4 vCPUs (Intel Xeon), summing to 4.1 h.", "Together these used 20 vCPU-hours."]}}